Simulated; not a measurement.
{"title": "Selective deposition: H₂ [hydrogen] on what Ru(chd)(CO)₃ [tricarbonyl(1,3-cyclohexadiene)ruthenium] leaves on amorphous HfO₂ with 6.7 OH per nm²", "notation": "A star marks what is bound to the surface. ·H marks a molecule or ligand that has taken up a hydrogen. chd is 1,3-cyclohexadiene and CO is carbonyl. Where an atom is called the face's, it may be the fragment's.", "series": [{"series": "Selective deposition: H₂ [hydrogen] on what Ru(chd)(CO)₃ [tricarbonyl(1,3-cyclohexadiene)ruthenium] leaves on each surface", "what_changes": "the surface"}, {"series": "Selective deposition: H₂ [hydrogen] on what each precursor leaves on amorphous HfO₂ with 6.7 OH per nm²", "what_changes": "the precursor"}, {"series": "Selective deposition: each co-reactant on what Ru(chd)(CO)₃ [tricarbonyl(1,3-cyclohexadiene)ruthenium] leaves on amorphous HfO₂ with 6.7 OH per nm²", "what_changes": "the co-reactant"}], "method": {"slab": "The slab was cut from a glass that the learned potential PET-MAD-S 1.6 quenched from the melt, and that r²SCAN+rVV10 relaxed to zero stress. Its lower part is held, and carries three split water molecules. That potential placed the water, and annealed the slab, and r²SCAN+rVV10 then chose among several forms. It carries the product of the fastest first reaction that was found, Ru(chd)(CO)₃ → Ru(chd)(CO)₂* + CO. For this record DFT relaxed all but the 49 held atoms of the slab's 124 (Hf₂₈RuC₈H₂₂O₆₅), in a periodic cell of 11.05 by 10.82 Å at 92° (1.19 nm²) that is 30 Å high.", "dft": "Plane-wave PAW DFT, with a cutoff of 540 eV (around which the plane waves fade out), the Γ point alone, Gaussian smearing of 0.01 eV and a dipole correction. Each gas is one molecule in a box, at the same cutoff. Structures were converged on r²SCAN+rVV10's own forces, to 0.03 eV/Å unless a doubt says otherwise, by our optimiser, in which a learned potential only chooses the next point. Each energy is then a single point with a search for lower electronic states, magnetic ones included. The values in HSE06-D3(BJ), optB88-vdW, rev-vdW-DF2 and ωB97M-V are such single points on r²SCAN+rVV10's structures, and not those methods' own minima or saddles.", "search_for_poses": "The bound state is the lowest unreacted one that the searches for reactions met, so only places near the reacting sites were tried.", "search_for_reactions": "The sorts of reaction were chosen by rule, from the molecule's groups and the face's sites. Each was searched with the potential PET-MAD (PET-MAD-S 1.6, learned from r²SCAN without spin), with D3(BJ) added, from many docked starts at a few sites of each kind, by climbing from half-made bonds and by driving them. A second search with a learned potential proposed further paths. DFT followed the likeliest paths of the likeliest sorts, going by their tops and by how firmly their products are held. A product is its own path's, and a lower one may lie at another site. A saddle has a negative curvature in DFT, and was followed down on both sides. No barrier was searched for between the gas, the bound state and a path's own start. A lower path, or another reaction altogether, may exist.", "warnings": "The optimiser's points go through the program's interface for dynamics, which can warn of a trajectory's energy whenever the search jumps to an unrelated structure. A real change of electronic state at a given structure shows against its single point, and is then listed as a doubt.", "states": "All of these are r²SCAN+rVV10's, unless a key names another method. An atom's number is its place in the cell, and a bonded neighbour is any atom within about 1.3 times the sum of the covalent radii, which at a saddle can be a mere contact. Energies count from the surface before the step, with any arriving gas far away. An imaginary wavenumber is from DFT's curvature along a direction that the optimiser's model gave, so its size is a lower limit. A slab's gap and edges are those of the whole thin slab at its k-points, surface states and underside included, so they aren't the material's own. Where a molecule has no bound empty level, its LUMO is a state of its box. The dipole is the whole cell's, and is positive where its positive end is on top. Lists of vibrations hold the other atoms still, and so can give a smaller imaginary one. Positions are those of the molecule and the atoms that hold it, with the vacuum along +z."}, "known_errors": ["This method's transition states missed our check against measurements: r²SCAN+rVV10 put 18 of 19, mostly of small molecules on silicon and metals, lower against the gas than experiments do, and was off by 0.38 eV on average (76% of their mean size, or 3.7 decades in a rate at 250 °C), and rev-vdW-DF2 by 0.30 eV (59%). A second check judged r²SCAN+rVV10's mean errors by pass marks that we fixed beforehand. Its measurements are mostly of small molecules, and its desorptions mostly of weakly bound ones, near 200 K. The 55 free-energy barriers to desorption from metals were 22% off, mostly too high, which passes, but is no better than guessing one value for all (rev-vdW-DF2 was 30% off, mostly too low, and misses). Without Au and Ag r²SCAN+rVV10's error is 32%, which would miss. The 31 on bare oxides and graphite were 18% off, which passes (rev-vdW-DF2 was 29% off, and misses). The 20 prefactors of desorption were 1.5 decades off, mostly too high, which only just passes, but is no better than guessing one value for all. The 16 free-energy barriers to a first reaction on metals were 26% off, mostly too low, which misses (rev-vdW-DF2 was 26% off, mostly too low, and misses). The 14 free-energy barriers to a layer's decomposition on metals were 51% off, mostly too high, which misses, and is no better than guessing one value for all (rev-vdW-DF2 was 50% off, and misses). The worst was four times too high, in a perfect layer that left its fragments no free site, and 3 more layers gave no value. The 10 chances that a precursor reacts at a collision were 4.2 decades off, too high in 8, which misses, and is no better than guessing one value for all (rev-vdW-DF2 was 4.0 decades off, too high in 8, and misses). About half of those references are our estimates from the dose that saturates a face, whereas the calculation is for its best site. The 12 chances that H₂ or CH₄ reacts at a collision with a metal were 1.6 decades off, too high in 12, which passes (rev-vdW-DF2 was 1.0 decades off, too high in 10, and passes). The 43 full layers' densities were 27% off, which misses. On metals the outcome was right for 42 of 43 molecules that react on heating, and 18 of 27 that leave whole, which misses. Another 5 of its slowest cases hadn't ended. No rate was checked for a precursor of Mo, Ru or Hf, on a native oxide, or for any precursor on a layer.", "In r²SCAN+rVV10, 39 bound states moved by 0.02 eV on average (1% of the binding), and by 0.2 eV at most. The tops of 34 fastest reactions moved by 0.11 eV (11% of the barrier): four were lower by 0.1 to 0.5 eV, and three were higher, the worst by 0.8 and 1.2 eV. Once a slower reaction's top fell by 0.5 eV, which made it the fastest. Both searches share their potentials and their rules for sites, so they can miss the same path.", "Outside the rates, energies are electronic ones, extrapolated to no smearing, with no zero-point, thermal or entropy terms and no spin–orbit coupling. They hold for this slab and coverage, and the slab's size wasn't varied for this case.", "The face is one ideal slab, without steps, defects or impurities other than any that its description names, and it carries one such molecule in each cell.", "These are calculated steps on ideal slabs, and no forecast of whether or where a film grows, even where the methods agree. A rule that we built on such steps called 22 of 50 published cases of selective deposition rightly (44%), where always saying “no selectivity” gets 25."], "doubts": ["This is one patch of 1.2 nm² of one glass, whose sites differ from each other and from other patches'."], "binding": {"value": {"quantity": "adsorption energy, which is negative where it binds. With its sign turned it's the barrier to desorption, if none lies in the way of adsorption", "eV": {"r²SCAN+rVV10": -0.1, "HSE06-D3(BJ)": -0.12, "optB88-vdW": -0.12, "rev-vdW-DF2": -0.09, "ωB97M-V": -0.11}, "agreement": "The slab's 5 methods with dispersion agree on the sign, and span 0.03 eV, or 30% of r²SCAN+rVV10's value."}, "held_by": "no bond or hydrogen bond, going by distances", "shortest_distances_Å": {"its H to the face's H": 2.27}, "states": {"the surface alone": {"bonded_neighbours_Å": {"O82": "H96 0.96, Hf74 2.20, Hf64 2.22", "H95": "O94 0.96"}, "bader_charges_e": {"O82": -1.3, "H95": 0.61}, "gap_eV": {"r²SCAN+rVV10": 3.19, "HSE06-D3(BJ)": 4.03}, "band_edges_from_the_vacuum_eV": {"r²SCAN+rVV10": {"highest_filled": -5.36, "lowest_empty": -2.17}, "HSE06-D3(BJ)": {"highest_filled": -5.79, "lowest_empty": -1.76}}, "dipole_e_Å": 0.55}, "the free molecule": {"bonded_neighbours_Å": {"H125": "H126 0.74", "H126": "H125 0.74"}, "bader_charges_e": {"H125": 0.0, "H126": 0.0}, "homo_lumo_gap_eV": {"r²SCAN+rVV10": 10.91, "HSE06-D3(BJ)": 11.49}}, "the bound molecule": {"bonded_neighbours_Å": {"O82": "H96 0.96, Hf74 2.20, Hf64 2.23", "H95": "O94 0.96", "H125": "H126 0.75", "H126": "H125 0.75"}, "bader_charges_e": {"O82": -1.29, "H95": 0.61, "H125": 0.01, "H126": -0.01, "sum over the atoms from the gas": 0.0}, "gap_eV": {"r²SCAN+rVV10": 3.19, "HSE06-D3(BJ)": 4.04}, "dipole_e_Å": 0.53}}, "vibrations": {"method": "r²SCAN+rVV10, harmonic, with imaginary wavenumbers written as negative", "moving_atoms": "H2", "zero_point_energy_less_the_reactants_eV": 0.06, "wavenumbers_per_cm": [4345, 403, 291, 158, 127, 117]}, "positions_Å": "Hf64 12.99 20.90 14.76; Hf74 15.33 23.02 16.05; O82 13.83 21.54 16.72; O94 13.66 17.30 17.18; H95 13.86 17.79 17.98; H96 13.20 21.68 17.42; H125 14.80 19.86 18.52; H126 15.05 19.40 19.06"}, "reactions": [{"sort": "displacement of the whole fragment from the face", "equation": "Ru(chd)(CO)₂* + H₂ → Ru(chd)(CO)₂(H₂), which leaves the face", "reacting_bonds": {"where_the_path's_search_began": "at the grafted Ru", "bonds_to_form": ["Ru106–H126"], "bonds_to_break": ["Ru106–O77"], "pairs_that_the_search_drew_together": ["Ru106–H125"], "bonds_free_to_break_or_stay": ["H125–H126"]}, "outcome": "One saddle was found on the path.", "values": [{"quantity": "barrier, from the bound molecule to the highest saddle", "eV": {"r²SCAN+rVV10": 0.54, "HSE06-D3(BJ)": 0.51, "optB88-vdW": 0.49, "rev-vdW-DF2": 0.51, "ωB97M-V": 0.55}, "agreement": "The slab's 5 methods with dispersion span 0.06 eV, or 11% of r²SCAN+rVV10's value."}, {"quantity": "energy of the highest saddle, from the reactants apart", "eV": {"r²SCAN+rVV10": 0.43, "HSE06-D3(BJ)": 0.39, "optB88-vdW": 0.37, "rev-vdW-DF2": 0.42, "ωB97M-V": 0.43}, "agreement": "The slab's 5 methods with dispersion agree on the sign, and span 0.06 eV, or 14% of r²SCAN+rVV10's value."}, {"quantity": "reaction energy with all the products on the surface, from the reactants apart", "eV": {"r²SCAN+rVV10": 0.02, "HSE06-D3(BJ)": -0.16, "optB88-vdW": 0.01, "rev-vdW-DF2": -0.02, "ωB97M-V": -0.08}, "agreement": "The slab's 5 methods with dispersion lie on both sides of zero, and span 0.18 eV."}, {"quantity": "reaction energy with the by-product in the gas, from the reactants apart", "eV": {"r²SCAN+rVV10": 0.93, "HSE06-D3(BJ)": 0.94, "optB88-vdW": 1.02, "rev-vdW-DF2": 0.71, "ωB97M-V": 0.87}, "agreement": "The slab's 5 methods with dispersion agree on the sign, and span 0.31 eV, or 33% of r²SCAN+rVV10's value."}, {"quantity": "desorption energy of the by-product, which includes the surface's relaxation afterwards, with no barrier searched for", "eV": {"r²SCAN+rVV10": 0.92, "HSE06-D3(BJ)": 1.11, "optB88-vdW": 1.01, "rev-vdW-DF2": 0.73, "ωB97M-V": 0.94}, "agreement": "The slab's 5 methods with dispersion agree on the sign, and span 0.38 eV, or 41% of r²SCAN+rVV10's value."}], "states": [{"state": "the path's start", "is": "a minimum", "energy_eV": -0.1, "lengths_Å": {"Ru106–H126": 4.54, "Ru106–O77": 2.35, "Ru106–H125": 4.43, "H125–H126": 0.75}, "bonded_neighbours_Å": {"O77": "H105 0.98, Hf73 2.16, Hf74 2.35, Ru106 2.35", "Ru106": "C123 1.86, C121 1.87, C109 2.13, C110 2.17, C111 2.23, C112 2.27, O77 2.35", "H125": "H126 0.75", "H126": "H125 0.75"}, "bader_charges_e": {"O77": -1.31, "Ru106": 0.79, "H125": 0.01, "H126": -0.01, "sum over the atoms from the gas": 0.0}, "gap_eV": {"r²SCAN+rVV10": 3.19, "HSE06-D3(BJ)": 4.04}, "dipole_e_Å": 0.53}, {"state": "the saddle", "is": "a saddle", "energy_eV": 0.43, "lengths_Å": {"Ru106–H126": 2.33, "Ru106–O77": 3.21, "Ru106–H125": 2.42, "H125–H126": 0.76}, "angles_deg": {"O77–Ru106–H126": 62, "H125–H126–Ru106": 88}, "imaginary_wavenumber_per_cm": 199, "bonded_neighbours_Å": {"O77": "H105 0.98, Hf73 2.11, Hf74 2.27", "Ru106": "C123 1.86, C121 1.87, C109 2.12, C110 2.17, C111 2.25, C112 2.33", "H125": "H126 0.76", "H126": "H125 0.76"}, "bader_charges_e": {"O77": -1.34, "Ru106": 0.76, "H125": 0.03, "H126": -0.03}, "gap_eV": {"r²SCAN+rVV10": 2.78, "HSE06-D3(BJ)": 3.62}, "dipole_e_Å": 0.71}, {"state": "the path's end", "is": "a minimum", "energy_eV": 0.02, "lengths_Å": {"Ru106–H126": 1.77, "Ru106–O77": 3.86, "Ru106–H125": 1.78, "H125–H126": 0.86}, "bonded_neighbours_Å": {"O77": "H105 0.98, Hf73 2.10, Hf74 2.26", "Ru106": "H126 1.77, H125 1.78, C123 1.89, C121 1.89, C109 2.17, C110 2.17, C111 2.21, C112 2.26", "H125": "H126 0.86, Ru106 1.78", "H126": "H125 0.86, Ru106 1.77"}, "bader_charges_e": {"O77": -1.34, "Ru106": 0.75, "H125": 0.02, "H126": -0.04}, "gap_eV": {"r²SCAN+rVV10": 3.94, "HSE06-D3(BJ)": 4.95}, "dipole_e_Å": 0.58}, {"state": "the surface after the step", "is": "a minimum", "bonded_neighbours_Å": {"O77": "H105 0.98, Hf73 2.10, Hf74 2.26"}, "bader_charges_e": {"O77": -1.33}, "gap_eV": {"r²SCAN+rVV10": 4.28, "HSE06-D3(BJ)": 5.31}, "band_edges_from_the_vacuum_eV": {"r²SCAN+rVV10": {"highest_filled": -5.68, "lowest_empty": -1.4}, "HSE06-D3(BJ)": {"highest_filled": -6.38, "lowest_empty": -1.07}}, "dipole_e_Å": 0.45}, {"state": "the leaving gas", "is": "a molecule of RuC₈H₁₀O₂", "lengths_Å": {"Ru106–H126": 1.77, "Ru106–H125": 1.78, "H125–H126": 0.86}, "bonded_neighbours_Å": {"Ru106": "H126 1.77, H125 1.78, C123 1.89, C121 1.90, C109 2.16, C110 2.18, C111 2.20, C112 2.24", "H125": "H126 0.86, Ru106 1.78", "H126": "H125 0.86, Ru106 1.77"}, "bader_charges_e": {"Ru106": 0.76, "H125": -0.01, "H126": -0.03}, "homo_lumo_gap_eV": {"r²SCAN+rVV10": 4.23, "HSE06-D3(BJ)": 5.07}}], "vibrations_at_its_top": {"method": "r²SCAN+rVV10, harmonic, with imaginary wavenumbers written as negative", "moving_atoms": "C8H11O3Ru", "zero_point_energy_less_the_reactants_eV": 0.06, "wavenumbers_per_cm": [4143, 3492, 3187, 3151, 3137, 3128, 3077, 3047, 2998, 2983, 1994, 1933, 1507, 1485, 1468, 1439, 1415, 1358, 1338, 1282, 1259, 1209, 1161, 1126, 1081, 1040, 1031, 1011, 985, 930, 920, 887, 850, 844, 828, 809, 747, 625, 608, 580, 567, 560, 555, 531, 512, 483, 466, 456, 430, 393, 384, 344, 327, 283, 277, 255, 237, 187, 137, 115, 97, 87, 81, 62, 55, 35, 28, 23, -222]}, "positions_Å": {"the saddle": "Hf73 7.62 10.96 15.17; Hf74 4.61 12.15 16.08; O77 6.18 10.62 16.67; H105 6.08 9.66 16.86; Ru106 8.17 11.82 18.87; C107 10.84 10.43 18.40; C108 11.09 11.51 19.47; C109 9.82 11.87 20.20; C110 8.93 10.83 20.64; C111 8.74 9.80 19.67; C112 9.43 9.91 18.45; H113 11.52 9.58 18.53; H114 11.04 10.82 17.40; H115 11.82 11.16 20.22; H116 11.53 12.40 19.02; H117 9.89 12.75 20.84; H118 8.40 10.83 21.58; H119 7.94 9.08 19.79; H120 9.13 9.22 17.67; C121 8.99 12.77 17.48; O122 9.77 13.43 16.93; C123 7.38 13.36 19.54; O124 6.87 14.33 19.93; H125 5.99 10.77 18.87; H126 6.10 11.03 19.58", "the surface after the step": "Hf73 7.61 10.95 15.14; Hf74 4.63 12.14 16.09; O77 6.25 10.70 16.71; H105 6.16 9.77 17.00"}}, {"sort": "displacement of the fragment's CO", "equation": "Ru(chd)(CO)₂* + H₂ → Ru(chd)(CO)(H₂)* + CO", "reacting_bonds": {"where_the_path's_search_began": "at the grafted Ru", "bonds_to_form": ["Ru106–H126"], "bonds_to_break": ["Ru106–C121"], "pairs_that_the_search_drew_together": ["Ru106–H125"], "bonds_free_to_break_or_stay": ["H125–H126"]}, "outcome": "Two saddles were found on the path.", "doubts": ["Where a top has no imaginary vibration, its softest one is taken as the reaction's.", "Some of these results are doubtful; see the notes after them."], "values": [{"quantity": "barrier, from the bound molecule to the highest saddle", "eV": {"r²SCAN+rVV10": 1.53, "HSE06-D3(BJ)": 1.54, "optB88-vdW": 1.49, "rev-vdW-DF2": 1.51, "ωB97M-V": 1.43}, "agreement": "The slab's 5 methods with dispersion span 0.11 eV, or 7% of r²SCAN+rVV10's value."}, {"quantity": "energy of the highest saddle, from the reactants apart", "eV": {"r²SCAN+rVV10": 1.43, "HSE06-D3(BJ)": 1.42, "optB88-vdW": 1.36, "rev-vdW-DF2": 1.42, "ωB97M-V": 1.32}, "agreement": "The slab's 5 methods with dispersion agree on the sign, and span 0.11 eV, or 8% of r²SCAN+rVV10's value."}, {"quantity": "reaction energy with all the products on the surface, from the reactants apart", "eV": {"r²SCAN+rVV10": 1.41, "HSE06-D3(BJ)": 1.36, "optB88-vdW": 1.37, "rev-vdW-DF2": 1.42, "ωB97M-V": 1.19}, "agreement": "The slab's 5 methods with dispersion agree on the sign, and span 0.23 eV, or 16% of r²SCAN+rVV10's value."}, {"quantity": "reaction energy with the by-product in the gas, from the reactants apart", "eV": {"r²SCAN+rVV10": 1.67, "HSE06-D3(BJ)": 1.49, "optB88-vdW": 1.65, "rev-vdW-DF2": 1.62, "ωB97M-V": 1.28}, "agreement": "The slab's 5 methods with dispersion agree on the sign, and span 0.39 eV, or 23% of r²SCAN+rVV10's value."}, {"quantity": "desorption energy of the by-product, which includes the surface's relaxation afterwards, with no barrier searched for", "eV": {"r²SCAN+rVV10": 0.26, "HSE06-D3(BJ)": 0.12, "optB88-vdW": 0.28, "rev-vdW-DF2": 0.2, "ωB97M-V": 0.1}, "agreement": "The slab's 5 methods with dispersion agree on the sign, and span 0.18 eV, or 69% of r²SCAN+rVV10's value."}], "states": [{"state": "saddle 2", "is": "a saddle", "energy_eV": 1.43, "lengths_Å": {"Ru106–H126": 1.84, "Ru106–C121": 2.74, "Ru106–H125": 1.78, "H125–H126": 0.84}, "angles_deg": {"C121–Ru106–H126": 125, "H125–H126–Ru106": 72}, "imaginary_wavenumber_per_cm": 55, "bonded_neighbours_Å": {"Ru106": "H125 1.78, H126 1.84, C123 1.83, C110 2.09, C109 2.18, C111 2.20, C112 2.34", "C121": "O122 1.14, Hf73 2.56", "H125": "H126 0.84, Ru106 1.78", "H126": "H125 0.84, Ru106 1.84"}, "bader_charges_e": {"Ru106": 0.71, "C121": 1.04, "H125": 0.01, "H126": -0.04}, "gap_eV": {"r²SCAN+rVV10": 2.73, "HSE06-D3(BJ)": 3.62}, "dipole_e_Å": 0.52}, {"state": "the path's end", "is": "a minimum", "energy_eV": 1.41, "lengths_Å": {"Ru106–H126": 1.8, "Ru106–C121": 3.2, "Ru106–H125": 1.74, "H125–H126": 0.86}, "bonded_neighbours_Å": {"Ru106": "H125 1.74, H126 1.80, C123 1.82, C110 2.10, C109 2.18, C111 2.20, C112 2.32", "C121": "O122 1.13, Hf73 2.56", "H125": "H126 0.86, Ru106 1.74", "H126": "H125 0.86, Ru106 1.80"}, "bader_charges_e": {"Ru106": 0.72, "C121": 1.12, "H125": 0.01, "H126": -0.07}, "gap_eV": {"r²SCAN+rVV10": 3.03, "HSE06-D3(BJ)": 3.87}, "dipole_e_Å": 0.38}, {"state": "the surface after the step", "is": "a minimum", "lengths_Å": {"Ru106–H126": 1.77, "Ru106–H125": 1.71, "H125–H126": 0.9}, "bonded_neighbours_Å": {"Ru106": "H125 1.71, H126 1.77, C123 1.87, C110 2.13, C111 2.15, C109 2.18, C112 2.25, O77 2.31", "H125": "H126 0.90, Ru106 1.71", "H126": "H125 0.90, Ru106 1.77"}, "bader_charges_e": {"Ru106": 0.69, "H125": -0.01, "H126": -0.08}, "gap_eV": {"r²SCAN+rVV10": 3.51, "HSE06-D3(BJ)": 4.33}, "band_edges_from_the_vacuum_eV": {"r²SCAN+rVV10": {"highest_filled": -5.2, "lowest_empty": -1.69}, "HSE06-D3(BJ)": {"highest_filled": -5.67, "lowest_empty": -1.34}}, "dipole_e_Å": 0.55}], "notes_on_the_results": {"doubts": ["Its top has no imaginary vibration among the atoms that were moved, so it's very flat, or needs more of the face to move."]}}], "other_sorts_that_were_searched": [{"sort": "transfer of its hydrogen to the fragment's chd", "equation": "Ru(chd)(CO)₂* + H₂ → RuH(CO)₂(chd·H)*, and then RuC₈H₁₀O₂ leaves to the gas", "outcome": "DFT followed it, but its top, its product or its rate was unsound, so its values are left out. As calculated it wasn't clearly faster than those that are given, though it might be."}], "rates": {"about": "Rates are by transition-state theory, from each named method's energies on r²SCAN+rVV10's structures, with a value for each temperature. The spread is the range of the methods' logarithms. rev-vdW-DF2 and optB88-vdW are close kin, so their agreement shows little. Gases are ideal, with their translation, rigid rotation, symmetry number and spin. Calculated vibrations are r²SCAN+rVV10's harmonic ones, of the whole molecule and of the surface's light atoms that it engages. A small imaginary one counts as real, and any under 50 cm⁻¹ is raised to that. Every site is taken to cover 0.2 nm², to match the calculated one, to ignore its neighbours and to trap each molecule that strikes it while it's empty. Desorption follows from that by detailed balance. “At once” marks a constant over kT/h, about 10¹³ s⁻¹, where this theory fails and no spread is given. A reaction's rate is how fast an unreacted site is converted for good, if that were its only reaction. A product can fall back until its by-product leaves, or until a further step uses it up, which is assumed to take a second. Only the time that a site spends unreacted is counted, so a rate can exceed that step's. The rate includes the wait for a molecule, so it can't exceed the collisions, and methods that all reach that limit may still differ on the barrier. Tunnelling, other conformers and a weakly bound molecule's free gliding are left out, so the spread isn't the whole error. These are single steps on an ideal face, and not rates of growth.", "celsius": [150, 250, 350, 450], "gas_pressure_Pa": 10, "log10_collisions_with_a_site_per_second": [5.3, 5.2, 5.2, 5.1], "the_whole_molecule": {"vibrations": "calculated", "entropy_of_adsorption_J_per_mol_K_at_250_C_and_1_bar": -78, "desorption": {"log10_prefactor_per_second_at_250_C": 13.1, "arrhenius_activation_energy_eV_at_250_C": {"r²SCAN+rVV10": 0.01, "optB88-vdW": 0.03, "HSE06-D3(BJ)": 0.03, "ωB97M-V": 0.02}, "log10_rate_constant_per_second": {"r²SCAN+rVV10": ["at once", 13.0, 13.0, 13.0], "rev-vdW-DF2": ["at once", "at once", 13.1, 13.0], "optB88-vdW": [12.7, 12.8, 12.8, 12.8], "HSE06-D3(BJ)": [12.7, 12.8, 12.8, 12.8], "ωB97M-V": [12.8, 12.9, 12.9, 12.9], "spread": [null, null, 0.3, 0.2]}}, "log10_share_of_sites_taken_if_it_did_not_react": {"r²SCAN+rVV10": [-7.7, -7.8, -7.8, -7.8], "rev-vdW-DF2": [-7.8, -7.9, -7.9, -7.9], "optB88-vdW": [-7.5, -7.6, -7.7, -7.7], "HSE06-D3(BJ)": [-7.5, -7.6, -7.7, -7.7], "ωB97M-V": [-7.6, -7.7, -7.8, -7.8], "spread": [0.3, 0.3, 0.2, 0.2]}}, "reactions": [{"equation": "Ru(chd)(CO)₂* + H₂ → Ru(chd)(CO)₂(H₂), which leaves the face", "vibrations": "calculated", "over_its_transition_state_from_the_bound_molecule": {"log10_prefactor_per_second_at_250_C": 12.2, "arrhenius_activation_energy_eV_at_250_C": {"r²SCAN+rVV10": 0.53, "rev-vdW-DF2": 0.5, "optB88-vdW": 0.49, "HSE06-D3(BJ)": 0.51, "ωB97M-V": 0.54}, "log10_rate_constant_per_second": {"r²SCAN+rVV10": [5.9, 7.1, 7.9, 8.5], "rev-vdW-DF2": [6.2, 7.4, 8.1, 8.7], "optB88-vdW": [6.4, 7.5, 8.3, 8.8], "HSE06-D3(BJ)": [6.1, 7.3, 8.1, 8.7], "ωB97M-V": [5.8, 7.0, 7.8, 8.4], "spread": [0.6, 0.5, 0.5, 0.4]}}, "log10_reverse_rate_constant_per_second": {"r²SCAN+rVV10": [8.6, 9.5, 10.2, 10.6], "rev-vdW-DF2": [8.3, 9.3, 10.0, 10.5], "optB88-vdW": [9.2, 10.0, 10.6, 11.0], "HSE06-D3(BJ)": [6.9, 8.2, 9.0, 9.7], "ωB97M-V": [7.5, 8.6, 9.4, 10.0], "spread": [2.3, 1.8, 1.6, 1.3]}, "desorption_of_its_by_product": {"log10_prefactor_per_second_at_250_C": 17.7, "arrhenius_activation_energy_eV_at_250_C": {"r²SCAN+rVV10": 0.81, "rev-vdW-DF2": 0.62, "optB88-vdW": 0.9, "HSE06-D3(BJ)": 1.0, "ωB97M-V": 0.83}, "log10_rate_constant_per_second": {"r²SCAN+rVV10": [8.1, 9.9, 11.2, 12.0], "rev-vdW-DF2": [10.3, 11.7, 12.7, "at once"], "optB88-vdW": [6.9, 9.0, 10.4, 11.4], "HSE06-D3(BJ)": [5.8, 8.1, 9.6, 10.7], "ωB97M-V": [7.7, 9.7, 10.9, 11.8], "spread": [4.5, 3.6, 3.1, null]}}, "log10_chance_that_a_colliding_molecule_reacts_before_it_leaves": {"r²SCAN+rVV10": [-7.7, -6.1, -5.1, -4.5], "rev-vdW-DF2": [-6.9, -5.7, -4.9, -4.4], "optB88-vdW": [-8.7, -6.4, -5.0, -4.2], "HSE06-D3(BJ)": [-7.7, -5.8, -4.8, -4.2], "ωB97M-V": [-7.3, -5.9, -5.1, -4.5], "spread": [1.8, 0.7, 0.3, 0.3]}, "log10_rate_per_site_per_second_if_it_were_the_only_reaction": {"r²SCAN+rVV10": [-2.5, -0.8, 0.0, 0.6], "rev-vdW-DF2": [-1.6, -0.5, 0.2, 0.8], "optB88-vdW": [-3.4, -1.2, 0.2, 0.9], "HSE06-D3(BJ)": [-2.5, -0.6, 0.3, 0.9], "ωB97M-V": [-2.0, -0.7, 0.1, 0.7], "spread": [1.8, 0.7, 0.3, 0.3]}}, {"equation": "Ru(chd)(CO)₂* + H₂ → Ru(chd)(CO)(H₂)* + CO", "vibrations": "calculated", "over_its_transition_state_from_the_bound_molecule": {"log10_prefactor_per_second_at_250_C": 11.2, "log10_rate_constant_per_second": {"r²SCAN+rVV10": [-7.0, -3.5, -1.2, 0.5], "rev-vdW-DF2": [-6.7, -3.3, -1.0, 0.7], "optB88-vdW": [-6.5, -3.1, -0.8, 0.8], "HSE06-D3(BJ)": [-7.1, -3.6, -1.2, 0.5], "ωB97M-V": [-5.8, -2.5, -0.3, 1.2], "spread": [1.3, 1.1, 0.9, 0.7]}}, "log10_rate_per_site_per_second_if_it_were_the_only_reaction": {"r²SCAN+rVV10": [-14.7, -11.3, -9.0, -7.3], "rev-vdW-DF2": [-14.6, -11.2, -8.9, -7.2], "optB88-vdW": [-14.0, -10.7, -8.5, -6.9], "HSE06-D3(BJ)": [-14.5, -11.2, -8.9, -7.2], "ωB97M-V": [-13.4, -10.2, -8.1, -6.5], "spread": [1.3, 1.1, 0.9, 0.8]}}]}, "notes_on_the_results": {"doubts": ["The fragment is taken as given. By r²SCAN+rVV10 at 250 °C and 10 Pa it forms at 10^-5.6 s⁻¹ for each site."]}, "run_times": ["r²SCAN+rVV10 relaxation, with the learned potential PET-MAD choosing the steps, 13 runs (105 to 126 atoms): 75 to 1,130 s each on 16 vCPUs (AMD EPYC, Intel Xeon).", "r²SCAN+rVV10 single point, with a search for lower electronic states, 28 runs (105 to 126 atoms): 136 to 577 s each on 16 vCPUs (AMD EPYC, Intel Xeon).", "r²SCAN+rVV10 relaxation of a molecule in the DFT code, with the learned potential PET-MAD choosing the steps, 5 runs (2 to 21 atoms): 12 to 467 s each on 8 vCPUs (AMD EPYC, Intel Xeon).", "r²SCAN+rVV10 single point of a molecule in the DFT code, with a search for lower electronic states, 4 runs (2 to 21 atoms): 14 to 142 s each on 8 vCPUs (AMD EPYC, Intel Xeon).", "search for the step's paths with the learned potential PET-MAD and D3(BJ), 3 runs (126 atoms): 1,043 to 3,630 s each on 16 vCPUs (AMD EPYC, Intel Xeon).", "first guesses at the step's saddles with the learned potential PET-MAD and D3(BJ), 3 runs (126 atoms): 267 to 399 s each on 16 vCPUs (Intel Xeon).", "searches for saddles and their ends with a learned potential, and not DFT, 9 runs (126 atoms): 8 to 487 s each on one shared H100.", "turning groups about their bonds, with no energies, 3 runs: 2 to 3 s each on 4 vCPUs (AMD EPYC).", "checks of the proposed structures with the learned potential PET-MAD and D3(BJ), 3 runs (126 atoms): 403 to 418 s each on 8 vCPUs (AMD EPYC, Intel Xeon).", "r²SCAN+rVV10 search for saddles and their ends in the DFT code, with the learned potential PET-MAD choosing the steps, 3 runs (126 atoms): 1,062 to 7,654 s each on 32 vCPUs (AMD EPYC, Intel Xeon).", "r²SCAN+rVV10 search for saddles and their ends in the DFT code, with the learned potential PET-MAD choosing the steps, 4 runs (126 atoms): 927 to 4,591 s each on 16 vCPUs (AMD EPYC, Intel Xeon).", "anneals by molecular dynamics, and relaxations with a learned potential, and not DFT, 3 runs (105 to 126 atoms): 59 to 62 s each on one shared H100.", "rev-vdW-DF2 single point of a molecule in the DFT code, with a search for lower electronic states, 4 runs (2 to 21 atoms): 10 to 51 s each on 8 vCPUs (AMD EPYC, Intel Xeon).", "optB88-vdW single point of a molecule in the DFT code, with a search for lower electronic states, 4 runs (2 to 21 atoms): 10 to 52 s each on 8 vCPUs (AMD EPYC, Intel Xeon).", "HSE06-D3(BJ) single point of a molecule in the DFT code, with a search for lower electronic states, 2 runs (2 atoms): 9 to 11 s each on 8 vCPUs (AMD EPYC).", "ωB97M-V single point of a molecule in the DFT code, with a search for lower electronic states, 2 runs (2 atoms): 25 to 26 s each on 8 vCPUs (AMD EPYC).", "rev-vdW-DF2 single point, with a search for lower electronic states, 2 runs (105 to 124 atoms): 64 to 148 s each on 16 vCPUs (AMD EPYC, Intel Xeon).", "optB88-vdW single point, with a search for lower electronic states, 2 runs (105 to 124 atoms): 48 to 97 s each on 16 vCPUs (AMD EPYC).", "HSE06-D3(BJ) single point, with a search for lower electronic states, 2 runs (105 to 124 atoms): 795 to 1,185 s each on 16 vCPUs (AMD EPYC, Intel Xeon).", "ωB97M-V single point, with a search for lower electronic states, 2 runs (105 to 124 atoms): 2,841 to 3,267 s each on 16 vCPUs (AMD EPYC, Intel Xeon).", "rev-vdW-DF2 single points on 5 structures in the DFT code, with a search for lower electronic states, 2 runs (126 atoms): 317 to 346 s each on 16 vCPUs (AMD EPYC).", "optB88-vdW single points on 5 structures in the DFT code, with a search for lower electronic states, 2 runs (126 atoms): 372 to 1,199 s each on 16 vCPUs (AMD EPYC, Intel Xeon).", "HSE06-D3(BJ) single points on 5 structures in the DFT code, with a search for lower electronic states, 2 runs (126 atoms): 3,071 to 9,443 s each on 16 vCPUs (AMD EPYC, Intel Xeon).", "ωB97M-V single points on 5 structures in the DFT code, with a search for lower electronic states, 2 runs (126 atoms): 9,077 to 12,751 s each on 16 vCPUs (AMD EPYC, Intel Xeon).", "HSE06-D3(BJ) single point of a molecule in the DFT code, with a search for lower electronic states, 2 runs (21 atoms): 81 to 104 s each on 16 vCPUs (AMD EPYC, Intel Xeon).", "ωB97M-V single point of a molecule in the DFT code, with a search for lower electronic states, 2 runs (21 atoms): 140 to 189 s each on 16 vCPUs (AMD EPYC).", "rev-vdW-DF2 single points on 4 structures in the DFT code, with a search for lower electronic states (126 atoms): 672 s on 16 vCPUs (Intel Xeon).", "optB88-vdW single points on 4 structures in the DFT code, with a search for lower electronic states (126 atoms): 415 s on 16 vCPUs (AMD EPYC).", "HSE06-D3(BJ) single points on 4 structures in the DFT code, with a search for lower electronic states (126 atoms): 5,887 s on 16 vCPUs (Intel Xeon).", "ωB97M-V single points on 4 structures in the DFT code, with a search for lower electronic states (126 atoms): 11,103 s on 16 vCPUs (Intel Xeon).", "r²SCAN+rVV10 force constants by finite differences in the DFT code, 18 runs (105 to 126 atoms): 198 to 2,901 s each on 16 vCPUs (AMD EPYC, Intel Xeon).", "r²SCAN+rVV10 force constants by finite differences in the DFT code, 4 runs (2 to 21 atoms): 25 to 3,809 s each on 8 vCPUs (AMD EPYC, Intel Xeon)."]}